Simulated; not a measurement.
{"fragment": "CHCCHCC", "formula": "C5H2", "face": "NiAl(110)", "about": "Part of a network of reactions for the thermal atomic layer deposition of NiAl on itself. The slab was cut from the crystal at rev-vdW-DF2's lattice (a = 2.881 Å), and is 6.2 Å thick, with its lowest 50% of atoms held and Al and Ni outermost. In rev-vdW-DF2 it had the lowest surface energy of 8 endings of 5 low-index faces that aren't polar, each in its smallest cell, at chemical potentials midway between those of the film's equilibria with its two neighbouring solids. In rev-vdW-DF2's tests of this slab with Cl, CO and an adatom, a finer k-mesh than the energies' moved an energy of adsorption by up to 0.02 eV (1.2%), a wider cell (where the site was the same) by 0.01 eV (1.1%), and more held layers by 0.04 eV (2.9%), where the percentages are of those energies' mean size.", "method": "Plane-wave PAW DFT. rev-vdW-DF2 made the structures and vibrations, from starts that learned potentials proposed, and r²SCAN+rVV10, optB88-vdW and RPBE are single points on those structures. optB88-vdW is close kin to rev-vdW-DF2, so their agreement shows little, and RPBE has no dispersion, so it binds large fragments too weakly. A star marks what is adsorbed. Each fragment is alone in its cell on a clean face, where a film that grows is crowded and rough. Energies are electronic, with no zero-point energy unless they say so. The slab is Al32Ni32, with its lowest 32 atoms held, in a cell of 0.94 nm² by 22.5 Å, with a dipole correction. Its k-mesh is 2×2 shifted for structures and 3×3 for energies, which are extrapolated from a Gaussian smearing of 0.2 eV. Each energy had a search for lower electronic states. rev-vdW-DF2's also tested for a magnet, and the other methods have spin only where it found one. Free molecules and solids were relaxed in rev-vdW-DF2 too, in cells and meshes of their own, and each method has one cutoff for them and the slab. Atoms count as bonded within 1.22 times the sum of their covalent radii plus 0.1 Å, and hollows of different stacking aren't told apart. Wavenumbers are with the slab held still, so by the reduced mass the stretch of a bond to one of its atoms is too low, by up to about half where that atom is much the lighter.", "search": "The learned potential PET-MAD relaxed 112 starts, which were made by docking it at random sites. It then tried 96 changes to the lowest. Another learned potential relaxed 144 more starts. DFT relaxed 5 of the proposed structures.", "known_errors": ["Against 9 binding energies of H, O and small molecules on Ru, Rh and Ir, derived from measurements, the mean absolute error was 0.33 eV (29% of the mean size) in rev-vdW-DF2, 0.49 (43%) in r²SCAN+rVV10, 0.33 (29%) in optB88-vdW and 0.29 (25%) in RPBE. In rev-vdW-DF2, all of them were too strong. RPBE's error is mostly that of NH₃ and two alkanes, which it binds too weakly or not at all. In rev-vdW-DF2, 7 differences between them of over 0.2 eV (0.61 on average) were 25% off, and 100% had the right sign. So rev-vdW-DF2 missed our pass mark (0.2 eV and 25%, with differences under 50% off and 85% right in sign). Trends between faces are barely tested. No measured case had a halogen, a precursor or a large ligand, or was on Mo or a compound.", "A random 75 early fragments were searched again, about three times as hard and from another seed. In rev-vdW-DF2 that found a state over 0.1 eV lower (3% of a mean formation energy) in 6 of them, by at most 0.8 eV. The larger ones among them had had about 50 to 65 starts on PET-MAD, where later ones have 112."], "first_starts_that_became_something_else_on_PET-MAD": {"cyclo[CCCHCCH]*": 2}, "formation_energy_eV": {"reaction": "5 CH4(g) → CHCCHCC* + 9 H2(g)", "rev-vdW-DF2": 7.87, "r²SCAN+rVV10": 8.51, "optB88-vdW": 7.88, "RPBE": 9.42, "range": "1.55 eV, 18% of their mean size (0.64 eV without RPBE)", "signs": "agree"}, "in_rev-vdW-DF2": {"bonded": "C to 1 Al and 2 Ni; C to 1 Ni; C to 1 Al and 1 Ni (×2)", "bonds_to_the_slab_Å": {"C1–Ni(s)": [1.89, 2.12], "C1–Al(s)": [2.15], "C2–Ni(s)": [2.0], "C5–Ni(s)": [1.95], "C5–Al(s)": [2.24], "C6–Al(s)": [2.04], "C6–Ni(s)": [2.11]}, "own_bonds_Å": {"C1–C2": 1.31, "C2–C3": 1.42, "C3–H4": 1.1, "C3–C5": 1.4, "C5–C6": 1.38, "C6–H7": 1.1}, "bader_charge_e": -2.12, "bader_charges_e": {"C1": -0.69, "C2": -0.4, "C3": 0.04, "H4": 0.07, "C5": -0.54, "C6": -0.66, "H7": 0.06}, "work_function_eV": {"clean": 4.89, "with_it": 4.42}, "d_band_centre_of_the_bonded_atoms_when_clean_eV": -1.53, "largest_move_of_a_slab_atom_Å": 0.24, "wavenumbers_cm-1": "119 184 268 280 317 337 371 404 411 511 587 730 767 931 1016 1024 1251 1519 1696 3017 3018", "poses_and_their_eV_above_it_on_the_structures_mesh": [["C to 1 Al and 2 Ni; C to 1 Ni; C to 1 Al and 1 Ni (×2)", 0.0], ["C to 2 Al and 2 Ni; C to 1 Al and 1 Ni (×2); C to 1 Al; C to 1 Al and 2 Ni", 0.03], ["C to 1 Al and 2 Ni (×2); C to 1 Al and 1 Ni (×2); C to 1 Al", 0.05], ["C to 2 Al and 2 Ni; C to 1 Al; C to 1 Al and 2 Ni (×2)", 0.06], ["C to 2 Al and 2 Ni; C to 1 Ni; C to 1 Al and 2 Ni; C to 2 Al and 1 Ni", 0.23]], "structure_Å": "C1 0.00 0.00 1.18; C2 -0.51 -1.14 1.58; C3 -0.86 -2.33 2.25; H4 -0.46 -2.55 3.25; C5 -1.66 -3.25 1.58; C6 -2.37 -4.44 1.64; H7 -3.08 -4.65 2.45; Al(s) 1.50 -0.98 -0.01; Ni(s) 0.58 1.37 0.02; Ni(s) -1.30 -0.89 -0.24; Al(s) -0.17 -3.32 -0.10; Ni(s) -2.78 -3.21 -0.02; Al(s) -1.85 -5.72 0.15"}, "run_times": ["a search for a fragment's poses with the learned potential PET-MAD (71 atoms): 330 s on 16 vCPUs (AMD EPYC).", "relaxations with a learned potential, and not DFT (71 atoms): 31 s on one shared H100.", "rev-vdW-DF2 relaxation of a slab, 6 runs (64 to 71 atoms): 23 to 96 s each on 16 vCPUs (AMD EPYC).", "rev-vdW-DF2 single point on a slab, with a search for lower electronic states, 4 runs (64 to 71 atoms): 11 to 197 s each on 16 vCPUs (AMD EPYC).", "r²SCAN+rVV10 single point on a slab, with a search for lower electronic states, 2 runs (64 to 71 atoms): 71 to 125 s each on 16 vCPUs (AMD EPYC).", "optB88-vdW single point on a slab, with a search for lower electronic states, 2 runs (64 to 71 atoms): 18 to 39 s each on 16 vCPUs (AMD EPYC).", "RPBE single point on a slab, with a search for lower electronic states, 2 runs (64 to 71 atoms): 17 to 20 s each on 16 vCPUs (AMD EPYC).", "rev-vdW-DF2 force constants of an adsorbate by finite differences in the DFT code, 2 runs (71 atoms): 242 to 260 s each on 16 vCPUs (AMD EPYC)."]}